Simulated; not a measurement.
{"formula": "PdSnSe4", "space_group": "P2/m", "property": "orbital make-up of the electronic states", "method": {"name": "r²SCAN+rVV10, with Löwdin's projections of the states", "program": "our DFT code", "known_error": "In our tests on 61 crystals, our DFT code and VASP agreed within 0.05 eV on a centre and 1 point on a share nine times in ten, but another choice of orbitals often changes a share by 10 to 60% of itself, and typically moves a centre by 0.1 eV, or by 0.3 for an early metal's d and 0.7 for a metal's p."}, "notes": ["Our DFT code projects the states on free atoms' orbitals, made orthogonal by Löwdin's method, and our own script averages over energy, so counts and shares are approximate.", "A shell's centre is the mean energy of the middle 80% of its filled states, over all its element's atoms, and its marks are the means around their 10% and 90% points. Its count includes its share of the bonds, so a formally empty shell has one too.", "Energies are from the Fermi level, and states are counted down to −12 eV, or −17 for Sn 5s, Sn 5p and Se 4p. A shell may have gaps between its marks, so its centre is a mean and needn't be a level. Weight in a distant band can pull a mark far out, and the centre too.", "Densities of states are of both spins, and are converged to about 5%, except beside narrow peaks and in dips. Those at the Fermi level are averaged over about 0.1 eV, so beside a steep edge they take in its tail.", "The rest of the states lies in shells that aren't named, such as most elements' outer s, or in no orbital, as between the atoms. Most metals' empty p shells aren't projected on, so their neighbours' counts and shares take in part of that weight.", "These states are calculated without spin–orbit coupling, which would split Se 4p and Sn 5p."], "caution": "The crystal's structure or ground state is in some doubt; see the notes after the results.", "values": {"filled_shells": {"Pd 4d": {"electrons_per_atom": 8.7, "centre_eV": -4.19, "lower_mark_eV": -5.5, "upper_mark_eV": -2.5}, "Sn 5s": {"electrons_per_atom": 1.3, "centre_eV": -8.1, "lower_mark_eV": -14.1, "upper_mark_eV": -4.7}, "Sn 5p": {"electrons_per_atom": 2.1, "centre_eV": null, "lower_mark_eV": null, "upper_mark_eV": -2.1}, "Se 4p": {"electrons_per_atom": 4.3, "centre_eV": -3.12, "lower_mark_eV": -5.9, "upper_mark_eV": -1.0}}, "states_at_the_fermi_level_per_eV_per_atom": 0.1, "mean_states_per_eV_per_atom_in_ranges_from_the_fermi_level": {"−1.5 to 0 eV": 0.49, "−0.3 to 0 eV": 0.066, "0 to 0.3 eV": 0.22, "0 to 1.5 eV": 0.48}, "shares_at_the_fermi_level_percent": {"Se 4p": 69, "Pd 4d": 21, "Sn 5p": 3, "Sn 5s": 2, "the rest": 6}, "states_at_the_fermi_level_per_eV_per_atom_of_its_element": {"Pd 4d": 0.13, "Sn 5s": 0.012, "Sn 5p": 0.018, "Se 4p": 0.1}}, "structure": {"cell": {"a": 5.611, "b": 3.795, "c": 6.514, "beta": 91.38}, "sites": [["Pd", "1a", 0, 0, 0], ["Sn", "1f", 0, 0.5, 0.5], ["Se", "2m", 0.2702, 0, 0.3214], ["Se", "2n", 0.2434, 0.5, 0.857]], "relaxed_in": "r²SCAN+rVV10", "starting_structure": "a calculated one from the Alexandria database"}, "ground_state": {"method": "r²SCAN+rVV10", "program": "our DFT code", "energy_above_hull_meV_per_atom": 7, "magnetic_order": "none"}, "notes_on_the_results": {"notes": ["Part of Sn 5p lies far down, among the s bands, which pull its lower mark down to −13.7 eV, and can pull its centre too, which comes out at −5.98 eV, so neither is given as a value.", "Within 1.5 eV of the Fermi level the density of states, per eV and atom and averaged over about 0.1 eV, is highest (0.96) at −1.15 eV. Within 1.5 eV of the Fermi level it is lowest (0.059) at −0.10 eV.", "The remaining notes are on the crystal's structure and ground state.", "The crystal lies 7 meV per atom above another structure of this formula, one from OQMD in space group C2/m."]}, "run_times": {"this_property": ["Our DFT code, r²SCAN+rVV10 single point with density of states (6 atoms, 378 k-points, 2,040-point k-mesh for the density of states): 24 s on 16 vCPUs (AMD EPYC)."]}}